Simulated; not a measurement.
{"formula": "Hf2CuSi2", "space_group": "C2/m", "property": "plasma frequency and Fermi velocity", "method": {"name": "r²SCAN", "program": "The DFT code and BoltzTraP2 26.3.1", "known_error": "In our tests on 28 metals, its plasma frequencies missed the measured ones by 13% in the median and were mostly too high, most of all in the magnets Fe and FeSn, at 1.7 and 2.6 times the measured."}, "notes": ["BoltzTraP2 interpolated the bands from 404 irreducible k-points. The sums over the Fermi surface are at 300 K, without spin–orbit coupling. The plasma frequency is Drude's, unscreened. All electrons are taken to have one mean free path λ, which isn't calculated. Correlations that make electrons heavier are left out."], "structure": {"cell": {"a": 9.87, "b": 3.808, "c": 9.469, "beta": 117.54}, "sites": [["Hf", "4i", 0.0078, 0, 0.1769], ["Hf", "4i", 0.1936, 0, 0.6053], ["Cu", "4i", 0.2878, 0, 0.1536], ["Si", "4i", 0.3594, 0, 0.935], ["Si", "4i", 0.4754, 0, 0.6116]], "relaxed_in": "r²SCAN", "starting_structure": "a calculated one from the Alexandria database"}, "values": {"plasma_frequency_eV": 3.45, "rms_fermi_velocity_1e5_m_per_s": 4.51, "resistivity_times_mean_free_path_1e-16_ohm_m2": 19.7, "lowest_plasma_frequency_eV": 3.14, "highest_plasma_frequency_eV": 3.9, "resistivity_times_mean_free_path_along_best_axis_1e-16_ohm_m2": 16.5, "resistivity_times_mean_free_path_along_worst_axis_1e-16_ohm_m2": 22.0}, "ground_state": {"method": "r²SCAN", "program": "dft", "energy_above_hull_meV_per_atom": 9, "magnetic_order": "none"}, "notes_on_the_results": {"notes": ["The plasma frequency is 3.90 eV at 11° from [10−1], 3.28 at 8° from [101] and 3.14 along b, with a root mean square of 3.45. On their own k-mesh, these sums have 0.35 states per eV and atom at the Fermi level.", "The resistivity times λ is 16.5 × 10⁻¹⁶ Ω m² at 12° from [10−1], 21.6 at 9° from [101] and 22.0 along b, with a harmonic mean of 19.7."]}, "run_times": {"this_property": ["r²SCAN single point with band energies, 3 runs (10 atoms, 300 k-points): from 14 s (bands at 134 k-points) to 20 s (bands at 404 k-points) on 16 vCPUs (AMD EPYC), summing to 51 s.", "BoltzTraP2, band interpolation and Boltzmann transport, 2 runs (10 atoms, 5 bands): 3 s (134 irreducible k-points) and 4 s (404 irreducible k-points) on 4 vCPUs (AMD EPYC).", "Together these used 14 vCPU-minutes."]}}